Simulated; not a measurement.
{"material": "amorphous B₀.₅Zr₀.₅O₁.₀₇N₀.₄₆ on 4H-SiC", "family": "amorphous insulators on GaN and silicon carbide", "design": {"channel": "4H-SiC", "host": "Zr", "guest": "B", "share": 0.5, "nitrogen": 0.3}, "what": "one periodic stack of amorphous B₀.₅Zr₀.₅O₁.₀₇N₀.₄₆ and 4H-SiC(0001), with two interfaces", "formula": "Zr22B22C120H24N24O53Si120", "method": "Quenched from the melt with the learned potential PET-MAD, and partly relaxed in r²SCAN with the channel's inner planes held. The barriers use this stack's line-up, HSE06 edges for the channel, and dielectric-dependent PBE0 edges for the vibrating glass. The channel is two mirrored halves, whose backs are capped with hydrogen and face each other across a gap.", "check_against_measurements": {"summary": "Barriers for holes were compared with 18 photoemission values from three groups, mostly of simple oxides on GaN. A change of insulator within one group's values was 0.63 eV off, against 1.03 eV for predicting no change, but among the metal oxides alone it was hardly better than predicting no change. Barriers for electrons failed the same check (1.6 eV off, no better than no change), and oxynitrides, the interface's own dipole and the other properties are unchecked.", "properties": {"barrier for holes": {"bar": "missed, with an error in a change of 0.63 eV, where 0.5 was allowed and predicting no change gives 1.03", "least_change_taken_as_resolved": "0.65 eV"}}, "failed": {"barrier for electrons": "an error in a change of 1.63 eV, against a bar of 0.50 and 1.60 for predicting no change"}}, "known_limit": "Against 12 measured cases on GaN and SiC, ten of this method's conduction edges were within about 0.8 eV, as often high as low. MgO's was about 3 eV too low, and that of an oxide of Al and Ti 1.5 eV too high. So a change in the barrier for electrons between insulators was no better than predicting none.", "caveats": ["By our own rule, a cell is partly crystallised if its cations' strongest Bragg peak is over half a perfect crystal's. Glassy ones have 0.15 to 0.4 of it, and some lie between.", "The hybrid's gaps of these glasses can miss those of real films by about 2 eV either way. Silica's is 9.9 eV against a measured 8.9 (Afanas'ev and Stesmans, 2000), and MgO's barriers on GaN are 2.3 eV for holes and 0.1 for electrons, against a measured 1.2 and 2.8 (Supardan and colleagues, 2019)."], "quench_ps": 13.8, "partly_crystallised": false, "strongest_bragg_peak_of_the_cations": 0.22, "barriers_ev": {"electrons": 0.785, "holes": 1.044}, "r2scan_gap_at_one_k_point_ev": 1.474, "largest_force_left_ev_angstrom": 0.098, "structure_from_learned_potential": {"lattice_angstrom": [[9.228, 5.328, 0.0], [-9.228, 5.328, 0.0], [0.0, 0.0, 44.683]], "sites_fractional": [["Si", 0.0016, 0.5016, 0.6124], ["Si", 0.1637, 0.8305, 0.6156], ["Si", 0.9998, 0.9978, 0.614], ["Si", 0.1646, 0.3324, 0.6132], ["Si", 0.3363, 0.6695, 0.6141], ["Si", 0.3315, 0.1685, 0.6156], ["Si", 0.4976, 0.5007, 0.6115], ["Si", 0.668, 0.8349, 0.6127], ["Si", 0.5006, 0.0024, 0.6152], ["Si", 0.6694, 0.3383, 0.6146], ["Si", 0.8261, 0.6618, 0.6121], ["Si", 0.8322, 0.1679, 0.6111], ["C", 0.169, 0.6695, 0.6001], ["C", 0.331, 0.999, 0.6017], ["C", 0.1653, 0.1651, 0.5997], ["C", 0.3302, 0.5007, 0.5992], ["C", 0.5017, 0.8369, 0.5998], ["C", 0.4998, 0.3328, 0.6], ["C", 0.6649, 0.6682, 0.5981], ["C", 0.835, 0.0007, 0.5993], ["C", 0.6638, 0.1685, 0.5997], ["C", 0.8336, 0.5, 0.5986], ["C", 0.9981, 0.8305, 0.6004], ["C", 0.9997, 0.3342, 0.5985], ["Si", 0.1673, 0.6677, 0.5573], ["Si", 0.3327, 0.9996, 0.558], ["Si", 0.1665, 0.1662, 0.5573], ["Si", 0.3324, 0.5001, 0.557], ["Si", 0.5002, 0.8341, 0.5573], ["Si", 0.4999, 0.3327, 0.5574], ["Si", 0.6664, 0.6671, 0.5564], ["Si", 0.8339, 1.0, 0.5569], ["Si", 0.6654, 0.167, 0.5572], ["Si", 0.833, 0.4996, 0.5567], ["Si", 0.0003, 0.833, 0.5574], ["Si", 0.0001, 0.3335, 0.5566], ["C", 0.1667, 0.5, 0.543], ["C", 0.3333, 0.8333, 0.543], ["C", 0.1667, 1.0, 0.543], ["C", 0.3333, 0.3333, 0.543], ["C", 0.5, 0.6667, 0.543], ["C", 0.5, 0.1667, 0.543], ["C", 0.6667, 0.5, 0.543], ["C", 0.8333, 0.8333, 0.543], ["C", 0.6667, 1.0, 0.543], ["C", 0.8333, 0.3333, 0.543], ["C", 0.0, 0.6667, 0.543], ["C", 0.0, 0.1667, 0.543], ["Si", 0.1667, 0.5, 0.5006], ["Si", 0.3333, 0.8333, 0.5006], ["Si", 0.1667, 1.0, 0.5006], ["Si", 0.3333, 0.3333, 0.5006], ["Si", 0.5, 0.6667, 0.5006], ["Si", 0.5, 0.1667, 0.5006], ["Si", 0.6667, 0.5, 0.5006], ["Si", 0.8333, 0.8333, 0.5006], ["Si", 0.6667, 1.0, 0.5006], ["Si", 0.8333, 0.3333, 0.5006], ["Si", 0.0, 0.6667, 0.5006], ["Si", 0.0, 0.1667, 0.5006], ["C", 0.1667, 0.6667, 0.4865], ["C", 0.3333, 0.0, 0.4865], ["C", 0.1667, 0.1667, 0.4865], ["C", 0.3333, 0.5, 0.4865], ["C", 0.5, 0.8333, 0.4865], ["C", 0.5, 0.3333, 0.4865], ["C", 0.6667, 0.6667, 0.4865], ["C", 0.8333, 0.0, 0.4865], ["C", 0.6667, 0.1667, 0.4865], ["C", 0.8333, 0.5, 0.4865], ["C", 0.0, 0.8333, 0.4865], ["C", 0.0, 0.3333, 0.4865], ["Si", 0.1667, 0.6667, 0.4442], ["Si", 0.3333, 0.0, 0.4442], ["Si", 0.1667, 0.1667, 0.4442], ["Si", 0.3333, 0.5, 0.4442], ["Si", 0.5, 0.8333, 0.4442], ["Si", 0.5, 0.3333, 0.4442], ["Si", 0.6667, 0.6667, 0.4442], ["Si", 0.8333, 0.0, 0.4442], ["Si", 0.6667, 0.1667, 0.4442], ["Si", 0.8333, 0.5, 0.4442], ["Si", 0.0, 0.8333, 0.4442], ["Si", 0.0, 0.3333, 0.4442], ["C", 1.0, 0.5, 0.4303], ["C", 0.1667, 0.8333, 0.4303], ["C", 0.0, 0.0, 0.4303], ["C", 0.1667, 0.3333, 0.4303], ["C", 0.3333, 0.6667, 0.4303], ["C", 0.3333, 0.1667, 0.4303], ["C", 0.5, 0.5, 0.4303], ["C", 0.6667, 0.8333, 0.4303], ["C", 0.5, 1.0, 0.4303], ["C", 0.6667, 0.3333, 0.4303], ["C", 0.8333, 0.6667, 0.4303], ["C", 0.8333, 0.1667, 0.4303], ["Si", 1.0, 0.5, 0.3879], ["Si", 0.1667, 0.8333, 0.3879], ["Si", 0.0, 0.0, 0.3879], ["Si", 0.1667, 0.3333, 0.3879], ["Si", 0.3333, 0.6667, 0.3879], ["Si", 0.3333, 0.1667, 0.3879], ["Si", 0.5, 0.5, 0.3879], ["Si", 0.6667, 0.8333, 0.3879], ["Si", 0.5, 1.0, 0.3879], ["Si", 0.6667, 0.3333, 0.3879], ["Si", 0.8333, 0.6667, 0.3879], ["Si", 0.8333, 0.1667, 0.3879], ["C", 0.1667, 0.6667, 0.3738], ["C", 0.3333, 0.0, 0.3738], ["C", 0.1667, 0.1667, 0.3738], ["C", 0.3333, 0.5, 0.3738], ["C", 0.5, 0.8333, 0.3738], ["C", 0.5, 0.3333, 0.3738], ["C", 0.6667, 0.6667, 0.3738], ["C", 0.8333, 0.0, 0.3738], ["C", 0.6667, 0.1667, 0.3738], ["C", 0.8333, 0.5, 0.3738], ["C", 0.0, 0.8333, 0.3738], ["C", 0.0, 0.3333, 0.3738], ["H", 0.1667, 0.6667, 0.3498], ["H", 0.3333, 0.0, 0.3498], ["H", 0.1667, 0.1667, 0.3498], ["H", 0.3333, 0.5, 0.3498], ["H", 0.5, 0.8333, 0.3498], ["H", 0.5, 0.3333, 0.3498], ["H", 0.6667, 0.6667, 0.3498], ["H", 0.8333, 0.0, 0.3498], ["H", 0.6667, 0.1667, 0.3498], ["H", 0.8333, 0.5, 0.3498], ["H", 0.0, 0.8333, 0.3498], ["H", 0.0, 0.3333, 0.3498], ["Si", 0.9983, 0.5023, 0.0083], ["Si", 0.1702, 0.8369, 0.9983], ["Si", 0.9927, 0.9992, 0.0007], ["Si", 0.1702, 0.3411, 0.9986], ["Si", 0.3261, 0.6626, 0.9995], ["Si", 0.3316, 0.1662, 0.0012], ["Si", 0.4973, 0.4963, 0.9973], ["Si", 0.6701, 0.8438, 0.9981], ["Si", 0.5006, 0.9993, 0.0013], ["Si", 0.6614, 0.3323, 0.0015], ["Si", 0.839, 0.6692, 0.9978], ["Si", 0.8286, 0.1747, 0.9985], ["C", 0.1654, 0.6701, 0.0148], ["C", 0.3339, 0.9995, 0.0143], ["C", 0.163, 0.1696, 0.0128], ["C", 0.3347, 0.5025, 0.0136], ["C", 0.4971, 0.8298, 0.0129], ["C", 0.4974, 0.3346, 0.0148], ["C", 0.6687, 0.6701, 0.0102], ["C", 0.8317, 0.0076, 0.0144], ["C", 0.664, 0.1674, 0.015], ["C", 0.8308, 0.501, 0.0146], ["C", 0.0028, 0.8359, 0.0132], ["C", 0.0007, 0.3355, 0.0133], ["Si", 0.1672, 0.6682, 0.0573], ["Si", 0.3333, 0.9998, 0.0564], ["Si", 0.166, 0.1676, 0.0559], ["Si", 0.3344, 0.5005, 0.0559], ["Si", 0.4998, 0.8321, 0.0559], ["Si", 0.4992, 0.3336, 0.0565], ["Si", 0.667, 0.6677, 0.0547], ["Si", 0.8325, 0.0013, 0.0562], ["Si", 0.6658, 0.166, 0.0567], ["Si", 0.8325, 0.5006, 0.0573], ["Si", 0.0006, 0.8339, 0.0558], ["Si", 0.0002, 0.3325, 0.0568], ["C", 0.1667, 0.5, 0.0703], ["C", 0.3333, 0.8333, 0.0703], ["C", 0.1667, 1.0, 0.0703], ["C", 0.3333, 0.3333, 0.0703], ["C", 0.5, 0.6667, 0.0703], ["C", 0.5, 0.1667, 0.0703], ["C", 0.6667, 0.5, 0.0703], ["C", 0.8333, 0.8333, 0.0703], ["C", 0.6667, 1.0, 0.0703], ["C", 0.8333, 0.3333, 0.0703], ["C", 0.0, 0.6667, 0.0703], ["C", 0.0, 0.1667, 0.0703], ["Si", 0.1667, 0.5, 0.1127], ["Si", 0.3333, 0.8333, 0.1127], ["Si", 0.1667, 1.0, 0.1127], ["Si", 0.3333, 0.3333, 0.1127], ["Si", 0.5, 0.6667, 0.1127], ["Si", 0.5, 0.1667, 0.1127], ["Si", 0.6667, 0.5, 0.1127], ["Si", 0.8333, 0.8333, 0.1127], ["Si", 0.6667, 1.0, 0.1127], ["Si", 0.8333, 0.3333, 0.1127], ["Si", 0.0, 0.6667, 0.1127], ["Si", 0.0, 0.1667, 0.1127], ["C", 0.1667, 0.6667, 0.1268], ["C", 0.3333, 0.0, 0.1268], ["C", 0.1667, 0.1667, 0.1268], ["C", 0.3333, 0.5, 0.1268], ["C", 0.5, 0.8333, 0.1268], ["C", 0.5, 0.3333, 0.1268], ["C", 0.6667, 0.6667, 0.1268], ["C", 0.8333, 0.0, 0.1268], ["C", 0.6667, 0.1667, 0.1268], ["C", 0.8333, 0.5, 0.1268], ["C", 0.0, 0.8333, 0.1268], ["C", 0.0, 0.3333, 0.1268], ["Si", 0.1667, 0.6667, 0.1691], ["Si", 0.3333, 0.0, 0.1691], ["Si", 0.1667, 0.1667, 0.1691], ["Si", 0.3333, 0.5, 0.1691], ["Si", 0.5, 0.8333, 0.1691], ["Si", 0.5, 0.3333, 0.1691], ["Si", 0.6667, 0.6667, 0.1691], ["Si", 0.8333, 0.0, 0.1691], ["Si", 0.6667, 0.1667, 0.1691], ["Si", 0.8333, 0.5, 0.1691], ["Si", 0.0, 0.8333, 0.1691], ["Si", 0.0, 0.3333, 0.1691], ["C", 1.0, 0.5, 0.183], ["C", 0.1667, 0.8333, 0.183], ["C", 0.0, 0.0, 0.183], ["C", 0.1667, 0.3333, 0.183], ["C", 0.3333, 0.6667, 0.183], ["C", 0.3333, 0.1667, 0.183], ["C", 0.5, 0.5, 0.183], ["C", 0.6667, 0.8333, 0.183], ["C", 0.5, 1.0, 0.183], ["C", 0.6667, 0.3333, 0.183], ["C", 0.8333, 0.6667, 0.183], ["C", 0.8333, 0.1667, 0.183], ["Si", 1.0, 0.5, 0.2254], ["Si", 0.1667, 0.8333, 0.2254], ["Si", 0.0, 0.0, 0.2254], ["Si", 0.1667, 0.3333, 0.2254], ["Si", 0.3333, 0.6667, 0.2254], ["Si", 0.3333, 0.1667, 0.2254], ["Si", 0.5, 0.5, 0.2254], ["Si", 0.6667, 0.8333, 0.2254], ["Si", 0.5, 1.0, 0.2254], ["Si", 0.6667, 0.3333, 0.2254], ["Si", 0.8333, 0.6667, 0.2254], ["Si", 0.8333, 0.1667, 0.2254], ["C", 0.1667, 0.6667, 0.2395], ["C", 0.3333, 0.0, 0.2395], ["C", 0.1667, 0.1667, 0.2395], ["C", 0.3333, 0.5, 0.2395], ["C", 0.5, 0.8333, 0.2395], ["C", 0.5, 0.3333, 0.2395], ["C", 0.6667, 0.6667, 0.2395], ["C", 0.8333, 0.0, 0.2395], ["C", 0.6667, 0.1667, 0.2395], ["C", 0.8333, 0.5, 0.2395], ["C", 0.0, 0.8333, 0.2395], ["C", 0.0, 0.3333, 0.2395], ["H", 0.1667, 0.6667, 0.2635], ["H", 0.3333, 0.0, 0.2635], ["H", 0.1667, 0.1667, 0.2635], ["H", 0.3333, 0.5, 0.2635], ["H", 0.5, 0.8333, 0.2635], ["H", 0.5, 0.3333, 0.2635], ["H", 0.6667, 0.6667, 0.2635], ["H", 0.8333, 0.0, 0.2635], ["H", 0.6667, 0.1667, 0.2635], ["H", 0.8333, 0.5, 0.2635], ["H", 0.0, 0.8333, 0.2635], ["H", 0.0, 0.3333, 0.2635], ["B", 0.2123, 0.7145, 0.9476], ["Zr", 0.982, 0.9846, 0.8877], ["N", 0.9276, 0.813, 0.8452], ["N", 0.6888, 0.3595, 0.6542], ["B", 0.3567, 0.7292, 0.8204], ["Zr", 0.4079, 0.365, 0.9198], ["O", 0.496, 0.2275, 0.9197], ["N", 0.8256, 0.5311, 0.6974], ["O", 0.5156, 0.9933, 0.9641], ["B", 0.9741, 0.7058, 0.8437], ["N", 0.7894, 0.9135, 0.8142], ["Zr", 0.1791, 0.5894, 0.8795], ["O", 0.017, 0.1793, 0.7641], ["N", 0.8294, 0.7625, 0.9046], ["N", 0.2366, 0.0101, 0.8448], ["Zr", 0.6132, 0.9007, 0.7886], ["O", 0.6789, 0.07, 0.7665], ["O", 0.7826, 0.3798, 0.8217], ["Zr", 0.1466, 0.1784, 0.68], ["O", 0.6802, 0.1982, 0.882], ["B", 0.4094, 0.3966, 0.7117], ["O", 0.9856, 0.6316, 0.8686], ["O", 0.1266, 0.5955, 0.7809], ["O", 0.6997, 0.0683, 0.8312], ["O", 0.6714, 0.474, 0.8656], ["N", 0.3258, 0.1738, 0.6541], ["O", 0.3793, 0.698, 0.7902], ["O", 0.5034, 0.0068, 0.6529], ["O", 0.9562, 0.1886, 0.6947], ["B", 0.6073, 0.9569, 0.9476], ["O", 0.1552, 0.3205, 0.6496], ["O", 0.0006, 0.9838, 0.6516], ["O", 0.1527, 0.8177, 0.6546], ["N", 0.0638, 0.9689, 0.7601], ["B", 0.0917, 0.1117, 0.7717], ["N", 0.2839, 0.4993, 0.9142], ["N", 0.742, 0.5278, 0.7505], ["O", 0.4157, 0.362, 0.8698], ["N", 0.3676, 0.5057, 0.7062], ["Zr", 0.7015, 0.2512, 0.9306], ["O", 0.6469, 0.7846, 0.7565], ["O", 0.7039, 0.1757, 0.7014], ["B", 0.2378, 0.9514, 0.8739], ["O", 0.5096, 0.3641, 0.8226], ["N", 0.2792, 0.6377, 0.9613], ["Zr", 0.9534, 0.6819, 0.9214], ["O", 0.4113, 0.7271, 0.8867], ["O", 0.8207, 0.2018, 0.9627], ["Zr", 0.8657, 0.1982, 0.7419], ["O", 0.7382, 0.7554, 0.7076], ["Zr", 0.8884, 0.3445, 0.6784], ["B", 0.2891, 0.5605, 0.7218], ["B", 0.6873, 0.686, 0.904], ["O", 0.7885, 0.9814, 0.7242], ["O", 0.5096, 0.2188, 0.7641], ["B", 0.8529, 0.8467, 0.827], ["O", 0.9584, 0.9746, 0.9648], ["O", 0.3205, 0.149, 0.9657], ["O", 0.531, 0.8346, 0.6968], ["O", 0.8393, 0.4527, 0.9144], ["Zr", 0.6736, 0.3752, 0.7852], ["N", 0.0771, 0.1757, 0.8577], ["O", 0.6167, 0.0033, 0.919], ["B", 0.8472, 0.97, 0.9475], ["O", 0.0431, 0.9761, 0.7054], ["N", 0.8093, 0.6423, 0.6507], ["Zr", 0.9697, 0.7868, 0.6791], ["Zr", 0.2958, 0.037, 0.928], ["N", 0.0156, 0.3827, 0.8699], ["N", 0.1226, 0.9011, 0.897], ["O", 0.6741, 0.8399, 0.6498], ["O", 0.2938, 0.9266, 0.7776], ["N", 0.0168, 0.6886, 0.8143], ["Zr", 0.3491, 0.8269, 0.6827], ["B", 0.0396, 0.9062, 0.7317], ["O", 0.1804, 0.3709, 0.9618], ["Zr", 0.8116, 0.3951, 0.864], ["B", 0.2484, 0.5004, 0.9455], ["B", 0.4221, 0.6222, 0.9028], ["O", 0.8905, 0.0351, 0.9207], ["O", 0.665, 0.3401, 0.9659], ["B", 0.257, 0.6041, 0.7735], ["O", 0.0036, 0.4984, 0.6488], ["N", 0.2174, 0.65, 0.8331], ["B", 0.0435, 0.2773, 0.8634], ["O", 0.9839, 0.408, 0.719], ["O", 0.762, 0.9562, 0.8682], ["Zr", 0.9419, 0.548, 0.7406], ["N", 0.3142, 0.2401, 0.7143], ["O", 0.2491, 0.6584, 0.7116], ["N", 0.6946, 0.899, 0.96], ["N", 0.2066, 0.1557, 0.7935], ["Zr", 0.4843, 0.2136, 0.6829], ["O", 0.1467, 0.6627, 0.9195], ["O", 0.375, 0.0119, 0.7081], ["Zr", 0.725, 0.012, 0.682], ["B", 0.7637, 0.9911, 0.8386], ["Zr", 0.5699, 0.9795, 0.8733], ["B", 0.1143, 0.6375, 0.8105], ["Zr", 0.2748, 0.2126, 0.8364], ["O", 0.4779, 0.8421, 0.8312], ["B", 0.541, 0.4082, 0.8524], ["O", 0.843, 0.3585, 0.7658], ["O", 0.8642, 0.6589, 0.9624], ["O", 0.2648, 0.5235, 0.7519], ["Zr", 0.3271, 0.0875, 0.7471], ["Zr", 0.55, 0.6469, 0.6805], ["O", 0.3503, 0.6867, 0.6508], ["B", 0.7662, 0.5072, 0.666], ["O", 0.4745, 0.4679, 0.9616], ["O", 0.2251, 0.1718, 0.9133], ["N", 0.5448, 0.6066, 0.9062], ["O", 0.8232, 0.1668, 0.6477], ["B", 0.7215, 0.8355, 0.7308], ["N", 0.1861, 0.8254, 0.9596], ["O", 0.0342, 0.7749, 0.7253], ["N", 0.5602, 0.4409, 0.705], ["B", 0.7003, 0.5024, 0.7193], ["O", 0.3671, 0.9646, 0.8855], ["O", 0.4983, 0.5119, 0.6474], ["Zr", 0.1421, 0.9186, 0.802]]}, "structure_after_r2scan": {"lattice_angstrom": [[9.228, 5.328, 0.0], [-9.228, 5.328, 0.0], [0.0, 0.0, 44.683]], "sites_fractional": [["Si", 0.0019, 0.4991, 0.6123], ["Si", 0.163, 0.8285, 0.6156], ["Si", 0.9988, 0.9968, 0.6144], ["Si", 0.1651, 0.3306, 0.6134], ["Si", 0.3353, 0.668, 0.6138], ["Si", 0.3318, 0.1663, 0.6148], ["Si", 0.4973, 0.4988, 0.6116], ["Si", 0.6678, 0.8322, 0.6125], ["Si", 0.4991, 0.0005, 0.6149], ["Si", 0.6702, 0.3357, 0.6144], ["Si", 0.8255, 0.6595, 0.6127], ["Si", 0.8323, 0.1652, 0.6113], ["C", 0.168, 0.6674, 0.5999], ["C", 0.3302, 0.9969, 0.6011], ["C", 0.165, 0.1636, 0.5996], ["C", 0.3302, 0.4992, 0.5992], ["C", 0.5016, 0.8353, 0.5998], ["C", 0.5005, 0.3318, 0.5998], ["C", 0.6646, 0.6658, 0.5981], ["C", 0.8343, 0.9988, 0.5992], ["C", 0.6644, 0.1662, 0.5998], ["C", 0.8342, 0.4988, 0.5987], ["C", 0.9972, 0.8293, 0.6007], ["C", 0.9996, 0.3318, 0.5986], ["Si", 0.1671, 0.6673, 0.5573], ["Si", 0.3324, 0.999, 0.5579], ["Si", 0.1663, 0.1658, 0.5574], ["Si", 0.3323, 0.4999, 0.5571], ["Si", 0.5003, 0.8339, 0.5573], ["Si", 0.5001, 0.3326, 0.5574], ["Si", 0.6664, 0.6667, 0.5565], ["Si", 0.8339, 0.9997, 0.5569], ["Si", 0.6655, 0.1666, 0.5573], ["Si", 0.8331, 0.4995, 0.5568], ["Si", 0.9999, 0.8326, 0.5576], ["Si", 0.0002, 0.3331, 0.5567], ["C", 0.1667, 0.5, 0.543], ["C", 0.3333, 0.8333, 0.543], ["C", 0.1667, 1.0, 0.543], ["C", 0.3333, 0.3333, 0.543], ["C", 0.5, 0.6667, 0.543], ["C", 0.5, 0.1667, 0.543], ["C", 0.6667, 0.5, 0.543], ["C", 0.8333, 0.8333, 0.543], ["C", 0.6667, 1.0, 0.543], ["C", 0.8333, 0.3333, 0.543], ["C", 0.0, 0.6667, 0.543], ["C", 0.0, 0.1667, 0.543], ["Si", 0.1667, 0.5, 0.5006], ["Si", 0.3333, 0.8333, 0.5006], ["Si", 0.1667, 1.0, 0.5006], ["Si", 0.3333, 0.3333, 0.5006], ["Si", 0.5, 0.6667, 0.5006], ["Si", 0.5, 0.1667, 0.5006], ["Si", 0.6667, 0.5, 0.5006], ["Si", 0.8333, 0.8333, 0.5006], ["Si", 0.6667, 1.0, 0.5006], ["Si", 0.8333, 0.3333, 0.5006], ["Si", 0.0, 0.6667, 0.5006], ["Si", 0.0, 0.1667, 0.5006], ["C", 0.1667, 0.6667, 0.4865], ["C", 0.3333, 0.0, 0.4865], ["C", 0.1667, 0.1667, 0.4865], ["C", 0.3333, 0.5, 0.4865], ["C", 0.5, 0.8333, 0.4865], ["C", 0.5, 0.3333, 0.4865], ["C", 0.6667, 0.6667, 0.4865], ["C", 0.8333, 0.0, 0.4865], ["C", 0.6667, 0.1667, 0.4865], ["C", 0.8333, 0.5, 0.4865], ["C", 0.0, 0.8333, 0.4865], ["C", 0.0, 0.3333, 0.4865], ["Si", 0.1667, 0.6667, 0.4442], ["Si", 0.3333, 0.0, 0.4442], ["Si", 0.1667, 0.1667, 0.4442], ["Si", 0.3333, 0.5, 0.4442], ["Si", 0.5, 0.8333, 0.4442], ["Si", 0.5, 0.3333, 0.4442], ["Si", 0.6667, 0.6667, 0.4442], ["Si", 0.8333, 0.0, 0.4442], ["Si", 0.6667, 0.1667, 0.4442], ["Si", 0.8333, 0.5, 0.4442], ["Si", 0.0, 0.8333, 0.4442], ["Si", 0.0, 0.3333, 0.4442], ["C", 1.0, 0.5, 0.4303], ["C", 0.1667, 0.8333, 0.4303], ["C", 0.0, 0.0, 0.4303], ["C", 0.1667, 0.3333, 0.4303], ["C", 0.3333, 0.6667, 0.4303], ["C", 0.3333, 0.1667, 0.4303], ["C", 0.5, 0.5, 0.4303], ["C", 0.6667, 0.8333, 0.4303], ["C", 0.5, 1.0, 0.4303], ["C", 0.6667, 0.3333, 0.4303], ["C", 0.8333, 0.6667, 0.4303], ["C", 0.8333, 0.1667, 0.4303], ["Si", 1.0, 0.5, 0.3879], ["Si", 0.1667, 0.8333, 0.3879], ["Si", 0.0, 0.0, 0.3879], ["Si", 0.1667, 0.3333, 0.3879], ["Si", 0.3333, 0.6667, 0.3879], ["Si", 0.3333, 0.1667, 0.3879], ["Si", 0.5, 0.5, 0.3879], ["Si", 0.6667, 0.8333, 0.3879], ["Si", 0.5, 1.0, 0.3879], ["Si", 0.6667, 0.3333, 0.3879], ["Si", 0.8333, 0.6667, 0.3879], ["Si", 0.8333, 0.1667, 0.3879], ["C", 0.1667, 0.6667, 0.3738], ["C", 0.3333, 0.0, 0.3738], ["C", 0.1667, 0.1667, 0.3738], ["C", 0.3333, 0.5, 0.3738], ["C", 0.5, 0.8333, 0.3738], ["C", 0.5, 0.3333, 0.3738], ["C", 0.6667, 0.6667, 0.3738], ["C", 0.8333, 0.0, 0.3738], ["C", 0.6667, 0.1667, 0.3738], ["C", 0.8333, 0.5, 0.3738], ["C", 0.0, 0.8333, 0.3738], ["C", 0.0, 0.3333, 0.3738], ["H", 0.1667, 0.6667, 0.3498], ["H", 0.3333, 0.0, 0.3498], ["H", 0.1667, 0.1667, 0.3498], ["H", 0.3333, 0.5, 0.3498], ["H", 0.5, 0.8333, 0.3498], ["H", 0.5, 0.3333, 0.3498], ["H", 0.6667, 0.6667, 0.3498], ["H", 0.8333, 0.0, 0.3498], ["H", 0.6667, 0.1667, 0.3498], ["H", 0.8333, 0.5, 0.3498], ["H", 0.0, 0.8333, 0.3498], ["H", 0.0, 0.3333, 0.3498], ["Si", 0.9991, 0.5012, 0.008], ["Si", 0.1713, 0.8356, 0.9981], ["Si", 0.9943, 0.9976, 0.0007], ["Si", 0.1712, 0.3399, 0.9986], ["Si", 0.3283, 0.6616, 0.9996], ["Si", 0.3327, 0.1652, 0.0005], ["Si", 0.4984, 0.4947, 0.9972], ["Si", 0.6722, 0.8423, 0.9981], ["Si", 0.5021, 0.999, 0.001], ["Si", 0.6628, 0.3316, 0.001], ["Si", 0.8408, 0.6677, 0.9975], ["Si", 0.8305, 0.1739, 0.9986], ["C", 0.1666, 0.6688, 0.0148], ["C", 0.3352, 0.9991, 0.014], ["C", 0.1643, 0.1684, 0.0126], ["C", 0.336, 0.5011, 0.0137], ["C", 0.4987, 0.8297, 0.013], ["C", 0.4983, 0.3331, 0.0145], ["C", 0.6698, 0.6685, 0.0101], ["C", 0.8336, 0.0066, 0.0145], ["C", 0.6651, 0.1666, 0.0149], ["C", 0.8317, 0.4998, 0.0147], ["C", 0.0039, 0.8346, 0.0133], ["C", 0.002, 0.3349, 0.0135], ["Si", 0.167, 0.6679, 0.0572], ["Si", 0.3335, 0.9998, 0.0561], ["Si", 0.1663, 0.1675, 0.0556], ["Si", 0.3346, 0.5002, 0.0559], ["Si", 0.5001, 0.832, 0.0558], ["Si", 0.4992, 0.333, 0.0562], ["Si", 0.6673, 0.6673, 0.0546], ["Si", 0.8328, 0.0012, 0.0562], ["Si", 0.6658, 0.1659, 0.0565], ["Si", 0.8325, 0.5002, 0.0572], ["Si", 0.0009, 0.8336, 0.0557], ["Si", 0.0003, 0.3325, 0.0568], ["C", 0.1667, 0.5, 0.0703], ["C", 0.3333, 0.8333, 0.0703], ["C", 0.1667, 1.0, 0.0703], ["C", 0.3333, 0.3333, 0.0703], ["C", 0.5, 0.6667, 0.0703], ["C", 0.5, 0.1667, 0.0703], ["C", 0.6667, 0.5, 0.0703], ["C", 0.8333, 0.8333, 0.0703], ["C", 0.6667, 1.0, 0.0703], ["C", 0.8333, 0.3333, 0.0703], ["C", 0.0, 0.6667, 0.0703], ["C", 0.0, 0.1667, 0.0703], ["Si", 0.1667, 0.5, 0.1127], ["Si", 0.3333, 0.8333, 0.1127], ["Si", 0.1667, 1.0, 0.1127], ["Si", 0.3333, 0.3333, 0.1127], ["Si", 0.5, 0.6667, 0.1127], ["Si", 0.5, 0.1667, 0.1127], ["Si", 0.6667, 0.5, 0.1127], ["Si", 0.8333, 0.8333, 0.1127], ["Si", 0.6667, 1.0, 0.1127], ["Si", 0.8333, 0.3333, 0.1127], ["Si", 0.0, 0.6667, 0.1127], ["Si", 0.0, 0.1667, 0.1127], ["C", 0.1667, 0.6667, 0.1268], ["C", 0.3333, 0.0, 0.1268], ["C", 0.1667, 0.1667, 0.1268], ["C", 0.3333, 0.5, 0.1268], ["C", 0.5, 0.8333, 0.1268], ["C", 0.5, 0.3333, 0.1268], ["C", 0.6667, 0.6667, 0.1268], ["C", 0.8333, 0.0, 0.1268], ["C", 0.6667, 0.1667, 0.1268], ["C", 0.8333, 0.5, 0.1268], ["C", 0.0, 0.8333, 0.1268], ["C", 0.0, 0.3333, 0.1268], ["Si", 0.1667, 0.6667, 0.1691], ["Si", 0.3333, 0.0, 0.1691], ["Si", 0.1667, 0.1667, 0.1691], ["Si", 0.3333, 0.5, 0.1691], ["Si", 0.5, 0.8333, 0.1691], ["Si", 0.5, 0.3333, 0.1691], ["Si", 0.6667, 0.6667, 0.1691], ["Si", 0.8333, 0.0, 0.1691], ["Si", 0.6667, 0.1667, 0.1691], ["Si", 0.8333, 0.5, 0.1691], ["Si", 0.0, 0.8333, 0.1691], ["Si", 0.0, 0.3333, 0.1691], ["C", 1.0, 0.5, 0.183], ["C", 0.1667, 0.8333, 0.183], ["C", 0.0, 0.0, 0.183], ["C", 0.1667, 0.3333, 0.183], ["C", 0.3333, 0.6667, 0.183], ["C", 0.3333, 0.1667, 0.183], ["C", 0.5, 0.5, 0.183], ["C", 0.6667, 0.8333, 0.183], ["C", 0.5, 1.0, 0.183], ["C", 0.6667, 0.3333, 0.183], ["C", 0.8333, 0.6667, 0.183], ["C", 0.8333, 0.1667, 0.183], ["Si", 1.0, 0.5, 0.2254], ["Si", 0.1667, 0.8333, 0.2254], ["Si", 0.0, 0.0, 0.2254], ["Si", 0.1667, 0.3333, 0.2254], ["Si", 0.3333, 0.6667, 0.2254], ["Si", 0.3333, 0.1667, 0.2254], ["Si", 0.5, 0.5, 0.2254], ["Si", 0.6667, 0.8333, 0.2254], ["Si", 0.5, 1.0, 0.2254], ["Si", 0.6667, 0.3333, 0.2254], ["Si", 0.8333, 0.6667, 0.2254], ["Si", 0.8333, 0.1667, 0.2254], ["C", 0.1667, 0.6667, 0.2395], ["C", 0.3333, 0.0, 0.2395], ["C", 0.1667, 0.1667, 0.2395], ["C", 0.3333, 0.5, 0.2395], ["C", 0.5, 0.8333, 0.2395], ["C", 0.5, 0.3333, 0.2395], ["C", 0.6667, 0.6667, 0.2395], ["C", 0.8333, 0.0, 0.2395], ["C", 0.6667, 0.1667, 0.2395], ["C", 0.8333, 0.5, 0.2395], ["C", 0.0, 0.8333, 0.2395], ["C", 0.0, 0.3333, 0.2395], ["H", 0.1667, 0.6667, 0.2635], ["H", 0.3333, 0.0, 0.2635], ["H", 0.1667, 0.1667, 0.2635], ["H", 0.3333, 0.5, 0.2635], ["H", 0.5, 0.8333, 0.2635], ["H", 0.5, 0.3333, 0.2635], ["H", 0.6667, 0.6667, 0.2635], ["H", 0.8333, 0.0, 0.2635], ["H", 0.6667, 0.1667, 0.2635], ["H", 0.8333, 0.5, 0.2635], ["H", 0.0, 0.8333, 0.2635], ["H", 0.0, 0.3333, 0.2635], ["B", 0.2173, 0.7122, 0.9477], ["Zr", 0.9971, 0.9938, 0.8894], ["N", 0.9435, 0.8103, 0.8441], ["N", 0.692, 0.3524, 0.6541], ["B", 0.3705, 0.7251, 0.8208], ["Zr", 0.4154, 0.3629, 0.9199], ["O", 0.5019, 0.2234, 0.919], ["N", 0.8375, 0.5257, 0.6967], ["O", 0.5169, 0.9913, 0.9637], ["B", 0.9864, 0.7015, 0.8431], ["N", 0.8088, 0.9201, 0.8146], ["Zr", 0.1915, 0.5912, 0.8798], ["O", 0.0322, 0.1776, 0.7642], ["N", 0.8427, 0.7666, 0.9046], ["N", 0.2515, 0.0087, 0.8445], ["Zr", 0.6284, 0.8961, 0.7892], ["O", 0.693, 0.0648, 0.767], ["O", 0.793, 0.3706, 0.8223], ["Zr", 0.1576, 0.177, 0.68], ["O", 0.6926, 0.1963, 0.8822], ["B", 0.4245, 0.3928, 0.7119], ["O", 0.9998, 0.6299, 0.8683], ["O", 0.1417, 0.5905, 0.7806], ["O", 0.7084, 0.0651, 0.8316], ["O", 0.6853, 0.472, 0.8656], ["N", 0.3301, 0.1706, 0.6534], ["O", 0.3933, 0.6947, 0.7905], ["O", 0.4972, 0.0065, 0.6524], ["O", 0.9715, 0.1862, 0.6951], ["B", 0.6099, 0.9545, 0.9476], ["O", 0.1591, 0.3183, 0.6497], ["O", 0.9978, 0.9865, 0.6519], ["O", 0.15, 0.8147, 0.654], ["N", 0.0836, 0.9704, 0.7595], ["B", 0.1071, 0.1101, 0.7717], ["N", 0.2967, 0.4995, 0.915], ["N", 0.7562, 0.5193, 0.7501], ["O", 0.4286, 0.3629, 0.8699], ["N", 0.3813, 0.5007, 0.706], ["Zr", 0.7087, 0.2506, 0.9305], ["O", 0.6672, 0.7803, 0.7576], ["O", 0.7216, 0.1638, 0.7019], ["B", 0.2482, 0.9482, 0.8736], ["O", 0.5228, 0.361, 0.8229], ["N", 0.2845, 0.6365, 0.9613], ["Zr", 0.9616, 0.6811, 0.9217], ["O", 0.4233, 0.726, 0.8871], ["O", 0.8245, 0.2007, 0.9628], ["Zr", 0.8794, 0.1948, 0.7425], ["O", 0.7595, 0.7569, 0.7077], ["Zr", 0.8965, 0.3395, 0.6786], ["B", 0.306, 0.5564, 0.7222], ["B", 0.6998, 0.6888, 0.9043], ["O", 0.8104, 0.9786, 0.7257], ["O", 0.523, 0.2149, 0.7643], ["B", 0.8696, 0.8503, 0.8274], ["O", 0.9588, 0.9694, 0.965], ["O", 0.3221, 0.1475, 0.965], ["O", 0.5496, 0.8322, 0.6964], ["O", 0.8489, 0.4519, 0.9148], ["Zr", 0.6856, 0.3695, 0.7855], ["N", 0.0875, 0.1725, 0.8569], ["O", 0.6212, 0.9997, 0.919], ["B", 0.8491, 0.9685, 0.9478], ["O", 0.0635, 0.9714, 0.7048], ["N", 0.8065, 0.636, 0.6514], ["Zr", 0.9725, 0.7755, 0.6802], ["Zr", 0.3036, 0.0334, 0.9276], ["N", 0.0324, 0.3839, 0.8698], ["N", 0.1329, 0.8997, 0.8964], ["O", 0.6795, 0.8336, 0.6495], ["O", 0.3044, 0.9209, 0.7777], ["N", 0.0276, 0.6808, 0.8137], ["Zr", 0.367, 0.8248, 0.6835], ["B", 0.0555, 0.9027, 0.7316], ["O", 0.1809, 0.3691, 0.9619], ["Zr", 0.8256, 0.3925, 0.8641], ["B", 0.2552, 0.4991, 0.9457], ["B", 0.4342, 0.622, 0.9036], ["O", 0.8958, 0.0379, 0.9215], ["O", 0.6666, 0.3381, 0.9654], ["B", 0.2727, 0.5995, 0.7736], ["O", 0.0047, 0.4935, 0.6487], ["N", 0.2308, 0.6485, 0.833], ["B", 0.058, 0.2768, 0.8631], ["O", 0.9955, 0.4043, 0.719], ["O", 0.7778, 0.9588, 0.8685], ["Zr", 0.9586, 0.5429, 0.7419], ["N", 0.3301, 0.2354, 0.7137], ["O", 0.2678, 0.6566, 0.7127], ["N", 0.6967, 0.8971, 0.96], ["N", 0.2198, 0.1528, 0.7938], ["Zr", 0.4869, 0.2044, 0.6816], ["O", 0.1541, 0.6609, 0.9196], ["O", 0.3872, 0.0078, 0.7084], ["Zr", 0.7537, 0.0063, 0.6826], ["B", 0.7794, 0.9943, 0.8389], ["Zr", 0.5812, 0.9756, 0.8733], ["B", 0.1266, 0.6309, 0.8103], ["Zr", 0.2885, 0.2102, 0.8363], ["O", 0.4929, 0.8345, 0.8321], ["B", 0.5544, 0.4061, 0.8527], ["O", 0.8584, 0.3552, 0.7668], ["O", 0.868, 0.6554, 0.9623], ["O", 0.2823, 0.5181, 0.7524], ["Zr", 0.3402, 0.083, 0.7472], ["Zr", 0.5686, 0.6409, 0.6808], ["O", 0.3476, 0.6873, 0.6503], ["B", 0.7698, 0.4998, 0.666], ["O", 0.4754, 0.4652, 0.9616], ["O", 0.2295, 0.1674, 0.9125], ["N", 0.5573, 0.6059, 0.9063], ["O", 0.8293, 0.1618, 0.648], ["B", 0.7428, 0.8331, 0.732], ["N", 0.1892, 0.8227, 0.9594], ["O", 0.042, 0.7673, 0.7262], ["N", 0.5752, 0.4392, 0.7046], ["B", 0.7142, 0.4953, 0.719], ["O", 0.3766, 0.9603, 0.8854], ["O", 0.4982, 0.5081, 0.6474], ["Zr", 0.1537, 0.9134, 0.8025]]}, "definitions": "The barrier for holes is the channel's valence edge less the insulator's, and that for electrons is the insulator's conduction edge less the channel's. By our own rule, the glass's valence edge passes over one filled level for every 20 anions, which in oxides usually puts it 0.2 to 0.7 eV under the highest, and with nitrogen can put it further. Its conduction edge passes over up to as many empty levels that are spread over fewer than ten atoms.", "run_times": ["r²SCAN and HSE06 on the channel's crystal (8 atoms): 8 s on 16 vCPUs (Intel Xeon).", "melt, quench and vibrations of the glass with PET-MAD, 6 runs (116 atoms): 2,058 to 3,428 s each on 4 vCPUs (AMD EPYC).", "r²SCAN relaxation of the glass in the DFT code, 6 runs (116 atoms): 168 to 558 s each on 16 vCPUs (AMD EPYC, Intel Xeon).", "levels of the glass in the DFT code, once with HSE06 and twice with dielectric-dependent PBE0, 6 runs (116 atoms): 211 to 579 s each on 16 vCPUs (AMD EPYC, Intel Xeon).", "melt and quench of the insulator on the channel with PET-MAD, 10 runs (289 atoms): 886 to 1,670 s each on 16 vCPUs (AMD EPYC, Intel Xeon).", "r²SCAN relaxation of the stack in the DFT code, 10 runs (385 atoms): 208 to 680 s each on 16 vCPUs (AMD EPYC, Intel Xeon)."]}